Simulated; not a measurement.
{"formula": "Ta3Nb6Rh", "space_group": "P2_1/m", "property": "electric field gradients and quadrupole couplings", "method": {"name": "r²SCAN", "program": "dft", "known_error": "In our tests on 74 crystals, 83 quadrupole couplings of various elements lay typically 10% from the measured ones, and within 25% four times in five, though small ones can be far off."}, "notes": ["The gradients are for atoms at rest. Vzz is the tensor's principal value of largest size. A coupling is the size of eQVzz/h, for the isotope's tabulated quadrupole moment Q (Stone, IAEA, INDC(NDS)-0833, 2021). A site's number counts its element's sites in the structure's order.", "Spin–orbit coupling is left out, which can move the gradients at and beside Ta. In our tests it moved some heavy elements' by next to nothing, and Bi's in Bi₂Se₃ by over half."], "caution": "Some of these results are doubtful; see the notes after them.", "structure": {"cell": {"a": 8.043, "b": 4.655, "c": 9.736, "beta": 105.72}, "sites": [["Ta", "2e", 0.0502, 0.25, 0.4005], ["Ta", "2e", 0.2498, 0.25, 0.0045], ["Ta", "2e", 0.8508, 0.25, 0.7993], ["Nb", "2e", 0.1514, 0.25, 0.6959], ["Nb", "2e", 0.3542, 0.25, 0.3072], ["Nb", "2e", 0.55, 0.25, 0.8979], ["Nb", "2e", 0.6475, 0.25, 0.1991], ["Nb", "2e", 0.7439, 0.25, 0.4996], ["Nb", "2e", 0.9509, 0.25, 0.1036], ["Rh", "2e", 0.451, 0.25, 0.6009]], "relaxed_in": "r²SCAN", "starting_structure": "a calculated one from the Alexandria database"}, "values": {"sites": {"Ta1": {"Vzz_1e21_V_per_m2": 14.1, "asymmetry": 0.2, "isotope": "181Ta", "quadrupole_coupling_size_MHz": 1080, "highest_NQR_line_MHz": 231}, "Ta2": {"Vzz_1e21_V_per_m2": -2.55, "asymmetry": 0.12, "isotope": "181Ta", "quadrupole_coupling_size_MHz": 195, "highest_NQR_line_MHz": 41.8}, "Ta3": {"Vzz_1e21_V_per_m2": 12.9, "asymmetry": 0.3, "isotope": "181Ta", "quadrupole_coupling_size_MHz": 991, "highest_NQR_line_MHz": 210}, "Nb1": {"Vzz_1e21_V_per_m2": -1.78, "asymmetry": 0.01, "Vzz_axis": "at 38° to its shortest bond (to Ta)", "isotope": "93Nb", "quadrupole_coupling_size_MHz": 13.8, "highest_NQR_line_MHz": 2.3}, "Nb2": {"Vzz_1e21_V_per_m2": 2.52, "asymmetry": 0.31, "Vzz_axis": "along its bonds to Nb and Ta", "isotope": "93Nb", "quadrupole_coupling_size_MHz": 19.5, "highest_NQR_line_MHz": 3.22}, "Nb3": {"Vzz_1e21_V_per_m2": -1.71, "asymmetry": 0.11, "Vzz_axis": "towards a neighbouring Ta", "isotope": "93Nb", "quadrupole_coupling_size_MHz": 13.2, "highest_NQR_line_MHz": 2.21}, "Nb4": {"Vzz_1e21_V_per_m2": -5.89, "asymmetry": 0.19, "Vzz_axis": "at 58° to its shortest bond (to Nb)", "isotope": "93Nb", "quadrupole_coupling_size_MHz": 45.5, "highest_NQR_line_MHz": 7.57}, "Nb5": {"Vzz_1e21_V_per_m2": 2.56, "asymmetry": 0.15, "Vzz_axis": "along its bonds to Nb and Ta", "isotope": "93Nb", "quadrupole_coupling_size_MHz": 19.8, "highest_NQR_line_MHz": 3.29}, "Nb6": {"Vzz_1e21_V_per_m2": 1.33, "asymmetry": 0.31, "Vzz_axis": "along its bonds to Nb and Ta", "isotope": "93Nb", "quadrupole_coupling_size_MHz": 10.3, "highest_NQR_line_MHz": 1.7}, "Rh": {"Vzz_1e21_V_per_m2": -3.93, "asymmetry": 0.79}}}, "ground_state": {"method": "r²SCAN", "program": "dft", "energy_above_hull_meV_per_atom": 37, "magnetic_order": "none"}, "notes_on_the_results": {"notes": ["At Nb1, a coarser mesh of k-points changes the gradient by 7%.", "At Nb6, a coarser mesh of k-points changes the gradient by 13%.", "By Löwdin's projections, Nb2's d orbitals hold 4.27 electrons, and dxy + dx²−y² − (dxz + dyz)/2 − dz² is −0.12, with z along the axis of Vzz; Nb4's d orbitals hold 4.44 electrons, and dxy + dx²−y² − (dxz + dyz)/2 − dz² is +0.02, with z along the axis of Vzz; Nb5's d orbitals hold 4.27 electrons, and dxy + dx²−y² − (dxz + dyz)/2 − dz² is −0.11, with z along the axis of Vzz. These counts move charge from anions to cations, so they compare only between sites with like neighbours, and to about 0.03 electron. A positive imbalance makes Vzz more positive, but uneven p orbitals, which aren't counted, often outweigh it.", "At Ta1, Ta2, Ta3 and Rh, a coarser mesh of k-points may change the gradient by up to a quarter, or by 0.04 × 10²¹ V/m² where it is small."]}, "run_times": {"this_property": ["r²SCAN single point with electric field gradients, 2 runs (20 atoms): 32 s (270 k-points) and 70 s (540 k-points) on 16 vCPUs (Intel Xeon).", "r²SCAN single point (20 atoms, 270 k-points): 48 s on 16 vCPUs (Intel Xeon).", "Together these used 40 vCPU-minutes."]}}